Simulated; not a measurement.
{"formula": "K3VMo3O13·2H2O", "space_group": "C2/m", "property": "spin–orbit splittings at the band edges", "method": {"name": "r²SCAN with spin–orbit coupling", "program": "dft", "known_error": "In our tests on 11 semiconductors with no atom heavier than tellurium, r²SCAN's split-off energies were typically 5% under the measured ones (in Carrier and Wei, arXiv:cond-mat/0403409), while its gaps are usually too narrow, and its spin splittings have had only one test against measurement (Sakano et al., arXiv:1205.3005)."}, "notes": ["The bands, and so the gap, were made self-consistent with spin–orbit coupling, with no atom moved.", "The crystal has an inversion, which with time reversal keeps every level twofold, so no band's spins are split.", "The remaining notes are on the crystal's structure and ground state.", "In a chromate or an alkali metal's vanadate, the gap in r²SCAN can be too wide, as four were by 15 to 23% in our tests."], "values": {"r²SCAN_gap_without_the_coupling_eV": 3.23, "r²SCAN_gap_with_the_coupling_eV": 3.23, "valence_top_at": "Γ", "conduction_bottom_at": "Γ", "valence_spin_splitting_meV": 0, "valence_spin_splitting_coefficient_α_eV_Å": 0, "conduction_spin_splitting_meV": 0, "conduction_spin_splitting_coefficient_α_eV_Å": 0}, "structure": {"cell": {"a": 14.711, "b": 12.765, "c": 9.295, "beta": 128.56}, "sites": [["K", "2a", 0, 0, 0], ["K", "2d", 0, 0.5, 0.5], ["K", "8j", 0.2143, 0.1943, 0.2712], ["V", "4i", 0.117, 0, 0.4932], ["Mo", "4i", 0.2715, 0, 0.9636], ["Mo", "8j", 0.066, 0.1763, 0.7275], ["O", "4i", 0.059, 0, 0.693], ["O", "4i", 0.1518, 0, 0.3591], ["O", "4i", 0.2359, 0, 0.11], ["O", "4i", 0.2507, 0, 0.7098], ["O", "4i", 0.4201, 0, 0.1048], ["O", "8j", 0.0386, 0.1754, 0.8826], ["O", "8j", 0.0796, 0.306, 0.6946], ["O", "8j", 0.0871, 0.1451, 0.4971], ["O", "8j", 0.1321, 0.3637, 0.3553], ["O", "8j", 0.2272, 0.1418, 0.883], ["H", "8j", 0.0491, 0.3741, 0.2664], ["H", "8j", 0.1655, 0.4156, 0.323]], "relaxed_in": "r²SCAN", "starting_structure": "a measured one from the Crystallography Open Database"}, "ground_state": {"method": "r²SCAN", "program": "dft", "energy_above_hull_meV_per_atom": 8, "magnetic_order": "none"}, "notes_on_the_results": {"notes": ["Without the coupling, neither edge is a threefold level that lies clear of the other bands, so no split-off energy is given."]}, "run_times": {"this_property": ["r²SCAN+SOC single point with band energies (52 atoms, 18 k-points, with a search for the band edges over many further k-points): 47 s on 16 vCPUs (AMD EPYC)."]}}